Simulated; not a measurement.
{"step": "H2O* + O* → 2 OH*", "face": "C54-TiSi₂(131)", "about": "Part of a network of reactions for the thermal atomic layer deposition of TiSi2 on itself. The slab was cut from the crystal at rev-vdW-DF2's lattice (a = 4.805, b = 8.267, c = 8.541 Å), and is 7.5 Å thick, with its lowest 50% of atoms held and Si and Ti outermost. In rev-vdW-DF2 its surface energy is 10% above that of the lowest face that was tried, (111), at chemical potentials midway between those of the film's equilibria with its two neighbouring solids. In rev-vdW-DF2's tests of this slab with Cl, CO and an adatom, a finer k-mesh than the energies' moved an energy of adsorption by up to 0.01 eV (0.8%), a wider cell (where the site was the same) by 0.008 eV (0.5%), and more held layers by 0.01 eV (0.7%), where the percentages are of those energies' mean size. By rev-vdW-DF2's static energies this ending would take up more Si even at the film's Si-poor limit, so a lone fragment here binds to a face that would probably be partly covered. The film is taken to be this form of the crystal, though it may grow in another, or be amorphous.", "method": "Plane-wave PAW DFT in our DFT code. rev-vdW-DF2 made the structures and vibrations, from starts that learned potentials proposed, and r²SCAN+rVV10, optB88-vdW and RPBE are single points on those structures. optB88-vdW is close kin to rev-vdW-DF2, so their agreement shows little, and RPBE has no dispersion, so it binds large fragments too weakly. A star marks what is adsorbed. Each fragment is alone in its cell on a clean face, where a film that grows is crowded and rough. Energies are electronic, with no zero-point energy unless they say so. The slab is Ti24Si48, with its lowest 36 atoms held, in a cell of 1.11 nm² by 22.5 Å, with a dipole correction. Its k-mesh is 2×2 shifted for structures and 3×3 shifted for energies, which are extrapolated from a Gaussian smearing of 0.2 eV. Each energy had a search for lower electronic states. rev-vdW-DF2's also tested for a magnet, and the other methods have spin only where it found one. Wavenumbers are with the slab held still, so by the reduced mass the stretch of a bond to one of its atoms is too low, by up to about half where that atom is much the lighter. Reactants and products are each at their lowest found, and apart, from runs that aren't among those timed here. Atoms count as bonded within 1.22 times the sum of their covalent radii plus 0.1 Å, and hollows of different stacking aren't told apart.", "search": "The learned potential PET-MAD began 18 scans and 40 guesses with the bonds half made, and refined the lowest, which it also tried at 24 other places. Another learned potential climbed from 32 copies of the lowest tops. DFT tried 2 of the lowest paths, and a lower one may exist. Moves between sites and conformers are taken to be faster than the step. One calculator jumped between all these structures, which is the likely cause of any warning on its trajectory's energy.", "known_errors": ["Against 15 barriers of small molecules on Ru, Rh, Ir and NiAl, derived from measurements (three are those of functionals that match molecular beams, one of them RPBE), the mean absolute error was 0.41 eV (46% of the mean size) in rev-vdW-DF2, 0.50 (55%) in r²SCAN+rVV10, 0.35 (39%) in optB88-vdW and 0.16 (18%) in RPBE. On average rev-vdW-DF2 put the 7 from the gas 0.56 eV (77%) too low, the 5 splittings on the surface 0.29 eV (31%) too low and the 3 recombinations 0.28 eV (22%) too high. In rev-vdW-DF2, 29 differences between them of over 0.2 eV (0.87 on average) were 58% off, and 86% had the right sign. So rev-vdW-DF2 missed our pass mark (0.2 eV and 25%, with differences under 50% off and 85% right in sign). RPBE met it. Trends between faces are barely tested. No measured case had a halogen, a precursor or a large ligand, or was on Mo or a silicide.", "A random 162 steps were searched again on PET-MAD alone, about three times as hard and from another seed. In rev-vdW-DF2 its top was over 0.1 eV lower (about 14% of a typical barrier) in 24, and that much higher in 11. Only 10 of the lower ones were converged saddles that lead to the products, and those were at most 0.5 eV lower.", "As a test of the program alone, VASP made r²SCAN+rVV10 single points on the same structures for 1099 steps of smaller fragments without spin. Its barriers differed from our DFT code's by a mean 0.004 eV (0.6% of their mean size), and by at most 0.03."], "outcome": "The top is a saddle that was converged on DFT's forces, with a negative curvature along its mode. DFT relaxations from its two sides gave the structures before and after it. Those could stop at 0.05 eV/Å, so either may be a shelf and no true minimum.", "top_above_the_reactants_eV": {"rev-vdW-DF2": 0.48, "r²SCAN+rVV10": 0.5, "optB88-vdW": 0.49, "RPBE": 0.56, "range": "0.08 eV, 16% of their mean size (0.02 eV without RPBE)"}, "reaction_energy_eV": {"rev-vdW-DF2": -0.01, "r²SCAN+rVV10": 0.13, "optB88-vdW": -0.05, "RPBE": -0.13, "range": "0.26 eV, of values near zero (0.18 eV without RPBE)", "signs": "differ"}, "rates": {"about": "By transition-state theory, at kT/h over the highest in free energy of the top and the two sides, with no tunnelling, diffusion or count of equivalent paths. Where two fragments meet, a constant is per site, and is to be multiplied by both coverages. The adsorbate's atoms vibrate harmonically on a rigid slab, with imaginary modes and those under 50 cm⁻¹ raised to that, which understates the entropy of what is loosely bound.", "°C": [200, 300, 400], "forward": {"rev-vdW-DF2_zero_point_change_to_the_top_eV": -0.12, "rev-vdW-DF2_prefactor_over_the_top_at_300_°C_per_s": "1.5e+12", "log10_rate_constant_per_s": {"rev-vdW-DF2": [8.4, 9.0, 9.5], "r²SCAN+rVV10": [8.1, 8.8, 9.3], "optB88-vdW": [8.2, 8.9, 9.4], "RPBE": [7.5, 8.3, 8.9], "range": [0.9, 0.7, 0.6], "range_without_RPBE": [0.3, 0.2, 0.2]}}, "backward": {"rev-vdW-DF2_zero_point_change_to_the_top_eV": -0.03, "rev-vdW-DF2_prefactor_over_the_top_at_300_°C_per_s": "8.8e+10", "log10_rate_constant_per_s": {"rev-vdW-DF2": [6.2, 6.9, 7.4], "r²SCAN+rVV10": [7.4, 8.0, 8.3], "optB88-vdW": [5.5, 6.4, 7.0], "RPBE": [4.0, 5.1, 5.9], "range": [3.4, 2.9, 2.4], "range_without_RPBE": [1.9, 1.6, 1.3]}}}, "in_rev-vdW-DF2": {"apart": {"H2O*": "O to 1 Ti", "O*": "O to 1 Si and 2 Ti", "OH*": "O to 1 Ti"}, "along_the_path": {"before": {"eV_against_the_top_on_the_structures_mesh": -0.37, "parting_O1–H2_Å": 0.98, "forming_H2–O4_Å": 2.23, "bonded": "O to 1 Ti; O to 1 Si and 2 Ti"}, "top": {"eV_against_the_top_on_the_structures_mesh": 0.0, "parting_O1–H2_Å": 1.26, "forming_H2–O4_Å": 1.18, "bonded": "O to 1 Ti; O to 1 Si and 1 Ti"}, "after": {"eV_against_the_top_on_the_structures_mesh": -0.09, "parting_O1–H2_Å": 1.7, "forming_H2–O4_Å": 1.01, "bonded": "O to 1 Ti; O to 1 Si and 1 Ti"}}, "at_the_top": {"bonds_to_the_slab_Å": {"O1–Ti(s)": [1.98], "O4–Si(s)": [1.71], "O4–Ti(s)": [2.05]}, "own_bonds_Å": {"O1–H2": 1.26, "O1–H3": 0.97, "H2–O4": 1.18}, "bader_charge_e": -1.45, "bader_charges_e": {"O1": -1.2, "H2": 0.62, "H3": 0.58, "O4": -1.45}, "work_function_eV": {"clean": 4.38, "with_it": 4.17}, "d_band_centre_of_the_bonded_atoms_when_clean_eV": 1.09, "largest_move_of_a_slab_atom_Å": 0.2, "wavenumbers_cm-1": "746i 114 133 250 349 489 565 619 712 1181 1518 3751", "structure_Å": "O1 0.00 0.00 1.96; H2 0.83 -0.91 1.69; H3 -0.64 -0.15 2.67; O4 1.53 -1.57 1.02; Ti(s) -0.24 0.39 0.03; Ti(s) 0.79 -2.66 -0.55; Si(s) 2.52 -0.76 -0.12"}}, "run_times": ["a search for a fragment's poses with the learned potential PET-MAD (75 atoms): 190 s on 16 vCPUs (Intel Xeon).", "a search for a step's saddles with the learned potential PET-MAD (76 atoms): 308 s on 16 vCPUs (AMD EPYC).", "rev-vdW-DF2 search for a saddle and its ends in our DFT code, with the learned potential PET-MAD choosing the steps (76 atoms): 490 s on 16 vCPUs (AMD EPYC).", "rev-vdW-DF2 relaxation of a slab in our DFT code (72 atoms): 31 s on 16 vCPUs (AMD EPYC).", "rev-vdW-DF2 single point on a slab in our DFT code, with a search for lower electronic states, 3 runs (72 to 76 atoms): 17 to 379 s each on 16 vCPUs (AMD EPYC, Intel Xeon).", "r²SCAN+rVV10 single point on a slab in our DFT code, with a search for lower electronic states, 2 runs (72 to 76 atoms): 97 to 137 s each on 16 vCPUs (AMD EPYC).", "optB88-vdW single point on a slab in our DFT code, with a search for lower electronic states, 2 runs (72 to 76 atoms): 38 to 41 s each on 16 vCPUs (AMD EPYC).", "RPBE single point on a slab in our DFT code, with a search for lower electronic states, 2 runs (72 to 76 atoms): 24 to 38 s each on 16 vCPUs (AMD EPYC, Intel Xeon).", "searches for saddles and their ends with a learned potential, and not DFT (76 atoms): 36 s on one shared H100.", "rev-vdW-DF2 force constants of an adsorbate by finite differences in our DFT code (76 atoms): 719 s on 16 vCPUs (Intel Xeon)."]}